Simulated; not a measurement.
{"material": "amorphous SiO₂/largely crystalline HfO₂ with an oxide layer of 75% Yb and 25% In", "family": "dipole layers between amorphous silica and largely crystalline hafnia", "design": {"dopant": "Yb", "codopant": "In", "share": 25}, "added_cations_1e14_per_cm2": {"In": 1.81, "Yb": 5.44}, "method": "Learned potentials made this structure. NEP89 quenched the two films, and PET-MAD relaxed them, and then, with every mass set to 25 u, melted the middle of the stack at 5000 K, held it at 3200 K for 4.5 ps, cooled it to 1400 K in 9 ps and then to 100 K, and relaxed it. r²SCAN in VASP at 420 eV (PAW, Γ point, dipole correction) then relaxed it for up to 12 steps, towards 0.12 eV/Å. Atoms tagged 0 stayed where the potentials put them, and those tagged 2 moved as one body. A threshold shift is the vacuum step of a blank, which is the same stack with a layer of HfO₂, less this stack's. The learned potential is poor for open 4f shells, so it melted Lu in place of Yb, and only the DFT relaxation tells the two apart. There Yb is trivalent, with its 4f electrons held in the core, so their levels are left out of the gap. Our DFT code has no PAW file of Eu, Gd or Yb with 4f in the core, so VASP calculated these cells. The undoped ones are our DFT code's.", "check_against_measurements": "This method missed its check: for six elements, differences between mean shifts were 0.32 V off, where 0.25 was allowed and predicting no change gives 0.44. That supports a large change's direction, and not its size. The other quantities are unchecked. No measured shift was compared for In. No measured shift was compared for Yb.", "limits": "There is no silicon channel, gate metal or fixed charge, and the layer was put at the interface by hand. The potentials have no explicit long-range electrostatics. PET-MAD's energies favour large dipoles more than r²SCAN's do, so it probably exaggerates differences between layers. The slab's free faces can set its gap. The melt's height is fixed by an assumed volume for each oxide, which the added thickness mostly repeats.", "note": "This is one small glass. Its step scatters from glass to glass by 0.6 to 1.2 V, depending on the layer, so only the mean of many is a prediction. A state's shares are of its weight inside VASP's PAW spheres, and another division would give other shares.", "zero_of_the_shifts": "The blank only adds HfO₂ to HfO₂, which should shift nothing, yet its vacuum step lies 0.26 ± 0.05 V from that of the stack with no layer, for an unknown cause. So the zero of these shifts is unsure by about that much, and those from the blank were mostly more negative than the measured ones. This layer's mean shift is negative from the blank and positive from the stack with no layer, so the calculation doesn't show which way it moves a threshold.", "threshold_shift_of_all_cells_V": {"mean": -0.165, "standard_error": 0.072, "cells": 125, "mean_from_the_stack_with_no_layer": 0.103}, "r2SCAN": {"vacuum_step_hafnia_less_silica_eV": -1.142, "slab_gap_eV": 4.176, "highest_filled_state_shares": {"O": 0.92, "Si": 0.0, "Hf": 0.04, "Yb": 0.03, "In": 0.01}, "lowest_empty_state_shares": {"O": 0.32, "Si": 0.01, "Hf": 0.25, "Yb": 0.15, "In": 0.28}, "threshold_shift_V": -0.754, "largest_force_left_eV_per_angstrom": 0.207, "dopants": {"In": {"effective_coordination_number": 4.98, "oxygen_bond_angstrom": 2.15, "share_of_its_oxygens_on_Si": 0.11, "share_of_its_oxygens_on_Hf": 0.89}, "Yb": {"effective_coordination_number": 5.31, "oxygen_bond_angstrom": 2.209, "share_of_its_oxygens_on_Si": 0.35, "share_of_its_oxygens_on_Hf": 0.73}}, "Si_O_Si_bridges": 42, "oxygens_on_one_Si": 12, "O_O_bonds": 0}, "structure_from_the_learned_potentials": {"cell_angstrom": [10.5, 10.5, 29.0], "elements": "O O O O Si Si O Si Si Si Si O O Si O O O O Si O O O Si O O O Si Si O Si Si Si Si O O O O Si O O O Si O Si O O O O Si O O O O O O Si Si O Si O O O O O Si O O O O Si O O Hf O O O O O O O O O O O O O O Hf O Hf O Hf O O Hf O O O O O Hf Hf O Hf O O O O O Hf O Hf Hf Hf O Hf O Hf O Hf O O O O O O Hf Hf Hf O Hf O O O Hf Hf Hf O O O O Hf Hf O O Yb O In Yb O O O Yb O O Yb O O Yb In O O Yb O", "tags": "11100110101111110100100100100100010101110111101110000011010011101010010111211112112221122211221212112121222222211222121212121112221211212112111211111111111111111111", "positions_angstrom": [[1.632, 2.93, 10.002], [6.442, 0.383, 16.636], [0.186, 4.166, 13.978], [1.158, 9.436, 7.181], [10.282, 9.322, 7.988], [5.696, 5.164, 12.304], [0.139, 1.095, 11.062], [3.871, 9.848, 6.496], [0.507, 2.926, 14.95], [7.702, 5.45, 6.447], [3.794, 0.205, 9.368], [3.756, 6.924, 10.356], [1.739, 5.272, 11.075], [7.066, 8.666, 13.695], [5.967, 8.576, 12.455], [0.316, 1.327, 14.576], [6.388, 6.367, 6.248], [8.355, 2.444, 20.357], [8.786, 3.986, 8.84], [4.925, 8.612, 6.326], [10.219, 4.583, 9.319], [4.45, 1.598, 8.817], [5.206, 7.167, 7.009], [8.58, 10.109, 11.328], [5.641, 7.363, 8.574], [8.546, 9.056, 5.408], [0.725, 7.712, 12.674], [4.771, 2.083, 7.304], [7.656, 3.997, 5.713], [1.272, 4.462, 9.748], [1.164, 9.407, 5.57], [3.706, 4.853, 7.904], [9.131, 0.048, 5.81], [4.841, 4.919, 9.071], [3.899, 6.18, 6.968], [7.972, 3.332, 10.062], [9.299, 10.493, 7.44], [7.701, 3.395, 11.649], [4.682, 9.8, 10.375], [6.134, 0.631, 11.93], [9.624, 7.906, 7.527], [10.158, 10.07, 11.004], [2.355, 7.363, 12.533], [7.691, 0.535, 12.348], [0.583, 9.338, 12.25], [0.422, 7.996, 5.161], [2.431, 0.496, 10.149], [6.149, 6.104, 11.02], [5.179, 6.366, 9.756], [3.931, 3.467, 7.072], [6.352, 2.299, 7.172], [4.395, 0.877, 6.261], [0.125, 0.099, 5.104], [2.744, 9.601, 5.311], [3.891, 9.901, 13.006], [1.67, 1.666, 10.973], [9.46, 7.758, 5.891], [7.725, 10.187, 13.737], [7.792, 2.586, 6.518], [8.871, 6.288, 5.671], [8.494, 4.637, 12.24], [8.207, 2.047, 12.413], [6.353, 5.576, 13.705], [8.246, 1.367, 5.528], [5.09, 9.894, 11.929], [8.867, 2.793, 7.729], [2.267, 1.802, 12.432], [2.251, 5.004, 8.602], [7.91, 5.144, 8.053], [2.963, 6.185, 11.553], [3.472, 9.816, 8.083], [10.444, 9.348, 9.597], [6.12, 5.017, 15.629], [4.143, 6.619, 18.952], [1.456, 9.539, 23.893], [9.732, 7.005, 17.505], [6.159, 8.445, 15.024], [9.95, 3.042, 16.232], [6.9, 3.488, 16.888], [6.699, 6.041, 23.896], [6.064, 4.724, 19.447], [4.294, 6.182, 15.46], [1.771, 7.789, 22.076], [9.514, 9.544, 23.844], [9.51, 6.048, 23.851], [8.476, 1.353, 18.176], [1.885, 8.239, 17.846], [5.551, 0.792, 23.465], [4.301, 4.299, 21.883], [8.143, 6.045, 22.374], [5.506, 9.518, 19.39], [2.479, 7.622, 19.537], [4.301, 0.792, 21.878], [7.027, 4.294, 22.08], [4.105, 4.485, 19.616], [7.026, 0.793, 22.08], [2.494, 5.593, 20.322], [4.257, 6.051, 23.841], [8.002, 6.528, 20.154], [3.301, 2.552, 20.145], [5.555, 4.293, 23.468], [4.238, 0.576, 19.695], [7.025, 7.793, 22.083], [10.058, 5.013, 16.978], [1.774, 0.792, 22.076], [9.553, 0.793, 21.89], [9.513, 2.543, 23.845], [6.7, 9.543, 23.896], [1.772, 4.295, 22.07], [2.889, 9.541, 22.36], [4.258, 9.544, 23.833], [7.007, 10.406, 18.413], [9.793, 1.119, 19.762], [0.308, 0.791, 23.471], [9.552, 4.295, 21.891], [5.551, 7.792, 23.469], [7.681, 8.491, 18.117], [0.309, 4.292, 23.472], [0.348, 7.36, 14.196], [0.306, 7.79, 23.474], [0.454, 0.768, 18.067], [1.455, 6.038, 23.894], [9.797, 9.212, 16.064], [1.456, 2.545, 23.887], [5.948, 1.718, 19.084], [2.881, 9.535, 20.226], [7.403, 3.368, 18.818], [2.892, 6.043, 22.363], [8.141, 9.543, 22.372], [4.258, 2.544, 23.832], [0.456, 4.622, 20.055], [6.7, 2.543, 23.892], [1.964, 2.928, 15.716], [4.776, 3.522, 15.37], [8.143, 2.543, 22.371], [9.281, 7.783, 19.467], [2.89, 2.544, 22.358], [6.571, 6.345, 17.047], [9.181, 4.477, 18.771], [9.554, 7.79, 21.89], [0.485, 6.792, 19.828], [9.402, 5.764, 13.515], [0.912, 7.975, 16.163], [4.3, 7.791, 21.88], [8.798, 9.734, 20.051], [9.614, 0.789, 16.406], [2.355, 8.98, 15.079], [2.995, 4.708, 16.026], [1.93, 0.158, 13.67], [0.634, 2.602, 20.044], [3.765, 3.784, 17.804], [8.65, 5.551, 15.475], [4.131, 8.0, 14.381], [10.22, 6.787, 11.885], [1.164, 4.399, 18.221], [6.184, 7.053, 18.986], [4.064, 5.388, 12.444], [1.227, 5.905, 16.138], [8.082, 7.643, 16.153], [5.171, 2.059, 16.795], [3.606, 0.977, 17.837], [6.111, 3.643, 11.927], [1.946, 2.343, 18.134], [8.233, 7.585, 13.787]]}, "structure_after_r2SCAN": {"cell_angstrom": [10.5, 10.5, 29.0], "elements": "O O O O Si Si O Si Si Si Si O O Si O O O O Si O O O Si O O O Si Si O Si Si Si Si O O O O Si O O O Si O Si O O O O Si O O O O O O Si Si O Si O O O O O Si O O O O Si O O Hf O O O O O O O O O O O O O O Hf O Hf O Hf O O Hf O O O O O Hf Hf O Hf O O O O O Hf O Hf Hf Hf O Hf O Hf O Hf O O O O O O Hf Hf Hf O Hf O O O Hf Hf Hf O O O O Hf Hf O O Yb O In Yb O O O Yb O O Yb O O Yb In O O Yb O", "tags": "11100110101111110100100100100100010101110111101110000011010011101010010111211112112221122211221212112121222222211222121212121112221211212112111211111111111111111111", "positions_angstrom": [[1.593, 3.025, 10.036], [6.168, 0.726, 16.795], [0.11, 4.485, 14.157], [1.158, 9.436, 7.181], [10.282, 9.322, 7.988], [5.606, 5.284, 12.367], [0.047, 1.168, 10.99], [3.871, 9.848, 6.496], [0.406, 3.247, 15.14], [7.702, 5.45, 6.447], [3.728, 0.238, 9.362], [3.692, 6.997, 10.362], [1.648, 5.416, 11.057], [6.932, 8.848, 13.754], [5.769, 8.719, 12.574], [0.253, 1.647, 14.747], [6.388, 6.367, 6.248], [8.13, 2.879, 20.48], [8.786, 3.986, 8.84], [4.925, 8.612, 6.326], [10.205, 4.627, 9.281], [4.45, 1.598, 8.817], [5.206, 7.167, 7.009], [8.486, 10.194, 11.31], [5.641, 7.363, 8.574], [8.546, 9.056, 5.408], [0.642, 7.86, 12.755], [4.771, 2.083, 7.304], [7.656, 3.997, 5.713], [1.243, 4.546, 9.751], [1.164, 9.407, 5.57], [3.706, 4.853, 7.904], [9.131, 0.048, 5.81], [4.813, 4.96, 9.101], [3.899, 6.18, 6.968], [7.972, 3.454, 10.12], [9.299, 10.493, 7.44], [7.667, 3.538, 11.705], [4.539, 9.847, 10.44], [6.033, 0.741, 11.907], [9.624, 7.906, 7.527], [10.068, 10.141, 10.982], [2.267, 7.479, 12.576], [7.597, 0.648, 12.309], [0.486, 9.472, 12.27], [0.422, 7.996, 5.161], [2.342, 0.588, 10.075], [6.068, 6.214, 11.078], [5.122, 6.422, 9.784], [3.931, 3.467, 7.072], [6.352, 2.299, 7.172], [4.395, 0.877, 6.261], [0.125, 0.099, 5.104], [2.744, 9.601, 5.311], [3.737, 10.125, 13.06], [1.584, 1.727, 10.94], [9.46, 7.758, 5.891], [7.617, 10.344, 13.72], [7.792, 2.586, 6.518], [8.871, 6.288, 5.671], [8.451, 4.736, 12.395], [8.145, 2.144, 12.402], [6.247, 5.727, 13.774], [8.246, 1.367, 5.528], [4.939, 10.046, 11.982], [8.867, 2.793, 7.729], [2.139, 1.872, 12.412], [2.251, 5.004, 8.602], [7.91, 5.144, 8.053], [2.879, 6.3, 11.58], [3.472, 9.816, 8.083], [10.393, 9.366, 9.607], [5.979, 5.351, 15.728], [3.958, 7.068, 19.087], [1.24, 9.998, 24.007], [9.576, 7.361, 17.631], [6.06, 8.716, 15.116], [9.816, 3.373, 16.391], [6.707, 3.863, 17.019], [6.483, 6.5, 24.01], [5.863, 5.15, 19.562], [4.176, 6.514, 15.521], [1.555, 8.248, 22.19], [9.298, 10.003, 23.957], [9.294, 6.507, 23.964], [8.285, 1.735, 18.293], [1.698, 8.644, 17.97], [5.335, 1.25, 23.578], [4.085, 4.758, 21.997], [7.927, 6.504, 22.488], [5.339, 9.962, 19.575], [2.286, 8.06, 19.674], [4.085, 1.251, 21.992], [6.81, 4.752, 22.194], [3.899, 4.942, 19.756], [6.809, 1.252, 22.194], [2.308, 6.055, 20.452], [4.041, 6.51, 23.955], [7.827, 6.952, 20.278], [3.087, 3.007, 20.281], [5.339, 4.752, 23.582], [4.073, 1.003, 19.852], [6.809, 8.252, 22.196], [9.896, 5.369, 17.121], [1.558, 1.25, 22.19], [9.337, 1.252, 22.004], [9.297, 3.002, 23.959], [6.484, 10.002, 24.01], [1.555, 4.754, 22.184], [2.673, 10.0, 22.474], [4.042, 10.003, 23.947], [6.816, 10.798, 18.544], [9.568, 1.56, 19.912], [0.092, 1.25, 23.585], [9.336, 4.754, 22.005], [5.334, 8.251, 23.582], [7.51, 8.885, 18.222], [0.093, 4.751, 23.586], [0.238, 7.637, 14.295], [0.09, 8.249, 23.588], [0.277, 1.161, 18.277], [1.239, 6.497, 24.008], [9.686, 9.558, 16.156], [1.24, 3.004, 24.001], [5.772, 2.125, 19.219], [2.681, 9.979, 20.352], [7.186, 3.774, 18.942], [2.675, 6.502, 22.477], [7.925, 10.002, 22.486], [4.042, 3.003, 23.946], [0.231, 5.055, 20.192], [6.483, 3.002, 24.006], [1.827, 3.279, 15.954], [4.608, 3.882, 15.483], [7.927, 3.002, 22.484], [9.093, 8.208, 19.595], [2.674, 3.003, 22.472], [6.415, 6.71, 17.136], [8.971, 4.868, 18.876], [9.337, 8.249, 22.004], [0.283, 7.219, 19.969], [9.256, 5.981, 13.63], [0.767, 8.297, 16.28], [4.084, 8.25, 21.994], [8.585, 10.16, 20.176], [9.519, 1.135, 16.594], [2.227, 9.239, 15.162], [2.848, 5.078, 16.145], [1.726, 0.37, 13.743], [0.389, 3.049, 20.201], [3.584, 4.212, 17.962], [8.525, 5.874, 15.61], [4.027, 8.316, 14.47], [10.13, 6.906, 12.004], [0.975, 4.816, 18.396], [6.019, 7.422, 19.066], [3.968, 5.471, 12.461], [1.085, 6.263, 16.3], [7.953, 7.984, 16.272], [4.945, 2.434, 16.935], [3.396, 1.401, 18.027], [6.073, 3.775, 11.985], [1.753, 2.768, 18.343], [8.088, 7.766, 13.849]]}, "run_times": ["melt and quench of 2 cells with the learned potential PET-MAD, 64 runs (164 atoms): 4,088 to 6,541 s each on 4 vCPUs (AMD EPYC).", "r²SCAN relaxation in VASP, 127 runs (164 atoms): 902 to 9,894 s each on 16 vCPUs (AMD EPYC, Intel Xeon).", "HSE06 single point in VASP, 4 runs (164 atoms): 1,234 to 2,274 s each on 16 vCPUs (AMD EPYC).", "r²SCAN relaxation in VASP, with no result as it passed its time limit: 24,004 s on 16 vCPUs (AMD EPYC)."]}